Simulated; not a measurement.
{"formula": "Y3Ru2Hg", "space_group": "P4/mmm", "property": "optical response and colour of a metal", "method": {"name": "r²SCAN", "program": "dft", "known_error": "In our tests on 21 metals, its reflectance near 633 nm missed the measured one by 4 percentage points in the median, but by 19 to 28 in copper, TiN and AuAl₂, and in an earlier test by 38 in VN."}, "notes": ["The spectrum is that of independent particles, without local fields or spin–orbit coupling. The free electrons' damping isn't calculated, but taken as 0.1 eV. The transitions between bands are smeared by 0.1 eV, and their lifetimes, which would smooth peaks and dips, are left out.", "A reflectance is a flat surface's at normal incidence, and the colour is that of its mirror reflection in daylight. They and ε are means over polarisations. The film is free-standing and has that mean ε, and the sunlight is AM1.5G. The sphere is far smaller than the wavelength, and a value for a range is a mean over photon energy. The dip is the lowest clear local minimum from 390 to 750 nm, and its place is only rough.", "The lowest plasmon is taken as the first energy at which ε₁ rises through zero with an ε₂ under 2, or under 5 if that zero is sharp. The strongest peak of energy loss can lie far higher. Over 8 eV ε₁ often grazes zero, so the plasmon can be many eV wide, and another zero could have counted. Its energy hasn't been tested against measurement."], "structure": {"cell": {"a": 3.441, "c": 10.915}, "sites": [["Y", "1a", 0, 0, 0], ["Y", "2g", 0, 0, 0.3049], ["Ru", "2h", 0.5, 0.5, 0.1591], ["Hg", "1d", 0.5, 0.5, 0.5]], "relaxed_in": "r²SCAN", "starting_structure": "a calculated one from the Open Quantum Materials Database"}, "values": {"unscreened_plasma_energy_of_free_electrons_eV": 5.22, "least_unscreened_plasma_energy_over_polarisations_eV": 5.16, "polarisation_of_plasmon_and_onset": "none, as they are those of the mean ε", "lowest_plasmon_eV": 12.01, "interband_onset_eV": null, "reflectance_percent": {"450 nm": 39, "550 nm": 49, "633 nm": 52, "650 nm": 52}, "permittivity_at_633_nm": {"ε1": -0.74, "ε2": 15}, "dip_in_reflectance": {"wavelength_nm": 440, "reflectance_percent": 37}, "interband_ε2": {"0.5 eV": 49, "0.75 eV": 23, "1 eV": 24, "1.25 eV": 18, "1.5 eV": 16, "2 eV": 15, "3 eV": 11, "5 eV": 7.5}, "plasmonic_quality_−ε1/ε2_at_633_nm": 0.05, "colour_CIELAB": {"L*": 76, "a*": -1, "b*": 10, "C*": 10}, "sunlight_absorbed_by_an_opaque_piece_percent": 42, "daylight_through_a_10_nm_film_percent": 31, "width_of_hyperbolic_range_eV": 0.0, "absorption_of_a_small_sphere_in_water_um2_per_um3": {"400 to 700 nm": 19, "700 to 1350 nm": 6.9}, "mean_interband_ε2_from_800_to_2500_nm": 23}, "ground_state": {"method": "r²SCAN", "program": "dft", "energy_above_hull_meV_per_atom": 0, "magnetic_order": "none"}, "notes_on_the_results": {"notes": ["The free electrons' plasma energy is 5.22 eV (5.3 across c and 5.2 along c). The mean ε₁ first rises through zero at 2.67 eV, but with an ε₂ of 10 that is too damped to count as a plasmon. The lowest zero that is sharp, or has little loss, is the plasmon at 12.01 eV.", "Up to 8 eV, the mean ε₂ of the transitions between bands has a local peak of 16 at 4.2 eV. It is already over 1 at 0.3 eV, the lowest energy that is looked at, so no onset is given. A clear window, in which it stays under 1 just above the plasmon, is looked for only where the plasmon lies under 5 eV.", "At 633 nm, by axis, ε is 1.3 + 17i across c and −4.8 + 12i along c. Depending on the polarisation, it reflects 50% across c and 55% along c, a contrast of 5 points.", "Between 0.5 and 5 eV, a small sphere of it in water absorbs with its most prominent peak at 2.72 eV, where its cross-section for each volume is 25 μm² per μm³ and ε is 1.7 + 7.6i for the polarisation that absorbs most. By 5 eV that cross-section has risen further, to 70. The sphere's plasmon needs ε₁ near −3.5 and a small ε₂.", "From 1.67 eV to 2.11 eV, ε₁ is negative for one polarisation and positive for another, and that is the widest of several such stretches. But to count as hyperbolic it has to be larger in size than ε₂ in both, and no such range is 0.05 eV wide. Within that stretch it comes nearest at 1.92 eV, where ε is 1.3 + 17i across c and −5.1 + 12i along c."]}, "run_times": {"this_property": ["r²SCAN single point with independent-particle optics (6 atoms, 486 k-points, 107 bands, k·p interpolation between the k-points): 93 s on 4 vCPUs (Intel Xeon)."]}}